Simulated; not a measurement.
{"formula": "Mg6Bi2AsN", "space_group": "Fm-3m", "property": "Seebeck coefficient against doping and temperature", "of": {"carriers": "holes"}, "method": {"name": "Boltzmann equation at a constant relaxation time, on r²SCAN's bands with spin–orbit coupling", "program": "The DFT code and BoltzTraP2 26.3.1", "known_error": "In our tests on 18 doped crystals with gaps under 1 eV in r²SCAN, it missed 76 measured coefficients by 24 μV/K in the median, and nine in ten by under 100."}, "notes": ["BoltzTraP2 interpolated the bands from 51 k-points that symmetry leaves distinct, and misses further points near the edges by about 1 meV.", "The undoped values hang on the gap, and the coefficient above all on the assumption that electrons and holes have the same relaxation time. At 300 K they hold only for a perfect crystal, since a real one's defects can outnumber so few carriers.", "Each mass is that of one parabolic band with as many holes and the same conductivity or Seebeck coefficient. Those are of the holes alone, and count the undoped crystal's own among them.", "While one sign of carrier conducts, the coefficient depends on how the relaxation time changes with energy, and not on its length. The second set of values has scattering in proportion to the density of states, which in doped crystals missed measurements by more, nearly always falling short, and sometimes had the wrong sign.", "Doping only moves the Fermi level in the static crystal's bands, which is crude at 10²¹ per cm³. Phonon drag and polarons are left out, and whether the crystal can be so doped or so heated isn't calculated.", "The remaining notes are on the crystal's structure and ground state.", "The ground state's two gaps alone don't show whether spin–orbit coupling has inverted the bands.", "Without spin–orbit coupling, the gap in r²SCAN of a compound of Pb, Bi or Po can be far wider than the real one, as it is in PbTe and Bi₂Te₃.", "With spin–orbit coupling a gap in r²SCAN is usually too narrow, unless the bands are inverted, so it needn't be nearer the real one than the gap without."], "caution": "Some of these results are doubtful; see the notes after them.", "values": {"net_doping_per_cm3": [1e+18, 1e+19, 1e+20, 1e+21], "seebeck_coefficient_microvolt_per_K": {"300 K": [390, 203, 70, 53], "600 K": [359, 304, 145, 92], "900 K": [-68, 313, 219, 120]}, "seebeck_coefficient_with_scattering_by_density_of_states_microvolt_per_K": {"300 K": [322, 142, 22, -18], "600 K": [-283, 173, 62, -20], "900 K": [-182, -171, 84, -7]}, "conductivity_over_relaxation_time_1e18_per_ohm_m_s": {"300 K": [0.11, 1.0, 7.3, 40], "600 K": [0.096, 0.78, 6.3, 37], "900 K": [0.39, 0.66, 5.2, 32]}, "undoped_seebeck_coefficient_microvolt_per_K": {"300 K": -372, "600 K": -182, "900 K": -150}, "undoped_seebeck_coefficient_with_scattering_by_density_of_states_microvolt_per_K": {"300 K": -526, "600 K": -247, "900 K": -163}, "undoped_conductivity_over_relaxation_time_1e18_per_ohm_m_s": {"300 K": 0.0014, "600 K": 0.085, "900 K": 0.44}, "undoped_carriers_of_each_sign_per_cm3": {"300 K": 1900000000000000.0, "600 K": 1.8e+17, "900 K": 1.6e+18}, "fermi_level_below_the_valence_band_top_eV": {"300 K": [-0.05, 0.02, 0.13, 0.38], "600 K": [-0.17, -0.05, 0.11, 0.35], "900 K": [-0.27, -0.15, 0.05, 0.31]}, "conductivity_mass_in_electron_masses": {"300 K": [0.26, 0.28, 0.39, 0.7], "600 K": [0.35, 0.36, 0.44, 0.76], "900 K": [0.47, 0.48, 0.54, 0.87]}, "seebeck_mass_in_electron_masses": {"300 K": [0.45, 0.46, 0.52, 1.8], "600 K": [0.52, 0.53, 0.63, 1.6], "900 K": [0.7, 0.71, 0.82, 1.5]}, "highest_power_factor_over_relaxation_time_1e10_W_per_m_K2_s": {"300 K": 11, "600 K": 31, "900 K": 46}, "doping_at_that_power_factor_per_cm3": {"300 K": 1e+21, "600 K": 1e+21, "900 K": 1e+21}, "seebeck_coefficient_at_that_power_factor_microvolt_per_K": {"300 K": 53, "600 K": 92, "900 K": 120}, "with_a_coefficient_of_at_least_100_microvolt_per_K": {"highest_power_factor_over_relaxation_time_1e10_W_per_m_K2_s": {"300 K": 4.5, "600 K": 23}, "doping_at_that_power_factor_per_cm3": {"300 K": 2e+19, "600 K": 5e+20}, "seebeck_coefficient_at_that_power_factor_microvolt_per_K": {"300 K": 147, "600 K": 100}}, "gap_of_these_bands_eV": 0.33}, "structure": {"cell": {"a": 9.37}, "sites": [["Mg", "24e", 0.273, 0, 0], ["Bi", "8c", 0.25, 0.25, 0.25], ["As", "4a", 0, 0, 0], ["N", "4b", 0.5, 0.5, 0.5]], "relaxed_in": "r²SCAN", "starting_structure": "a calculated one from the Alexandria database"}, "ground_state": {"method": "r²SCAN", "program": "dft", "energy_above_hull_meV_per_atom": 65, "magnetic_order": "none"}, "notes_on_the_results": {"notes": ["The undoped crystal's own electrons and holes change the coefficient by 10 μV/K or more up to 10¹⁸ per cm³ at 600 K and up to 10¹⁹ at 900 K, and the second set's often at heavier doping and lower temperature too. Those values, of which some even have their sign reversed, hang on the gap, and on giving electrons and holes the same relaxation time. r²SCAN usually makes a gap too narrow. HSE06 gives these bands a gap of 0.39 eV.", "The bands have a gap of 0.33 eV, against a gap of 0.70 eV without spin–orbit coupling.", "Within 0.3 eV of their top, the valence bands have maxima at Γ (one valley, shared by 2 bands) and at X (3 valleys, 0.27 eV lower). Valleys with a barrier of under 15 meV between them count as one.", "The highest power factor is sought among the dopings of 10¹⁷ to 10²¹ per cm³ that give the coefficient the carriers' own sign, and leave the Fermi level within 0.5 eV of the gap. At 300, 600 and 900 K it is still rising at one of those limits. At 300 and 600 K its coefficient is under 100 μV/K in size, so the carriers' own conduction of heat would leave a poor thermoelectric."]}, "run_times": {"this_property": ["r²SCAN+SOC single point with band energies, 3 runs (10 atoms, 5×5×5 k-mesh): from 8 s (bands at 40 k-points) to 14 s (bands at 16 k-points) on 16 vCPUs, summing to 33 s.", "r²SCAN+SOC single point with band energies (10 atoms, 5×5×5 k-mesh, bands at 2 k-points): 16 s on 4 vCPUs (Intel Xeon).", "BoltzTraP2, band interpolation and Boltzmann transport (10 atoms, 6 bands, 51 irreducible k-points): 4 s on 4 vCPUs (Intel Xeon).", "BoltzTraP2, band interpolation and search for valleys (10 atoms, 6 bands, 51 irreducible k-points): 7 s on 4 vCPUs (Intel Xeon).", "Together these used 11 vCPU-minutes."]}}